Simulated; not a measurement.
{"formula": "Ca2YNpN4", "space_group": "P2/m", "property": "Mössbauer parameters", "of": {"nucleus": "237Np"}, "method": {"name": "r²SCAN", "program": "dft", "known_error": "In our tests its isomer shifts missed 6 measured ones by 6 mm/s on average, of a range of 92."}, "notes": ["The parameters are for atoms at rest. They are calculated with harder PAW data than usual. Velocities are for the γ ray of 59.54 keV. The coupling is eQVzz, for the ground level's tabulated quadrupole moment Q of +3886 mb (Stone, IAEA, INDC(NDS)-0833, 2021).", "The isomer shift is against NpAl₂, from the density at the nucleus by a straight line that is fitted to the measured shifts of 6 sites. So few sites, of which only one is in a metal, make the known error itself unsure. The one of Np(VI) was missed by 16 mm/s when it was left out of the fit. We haven't compared this nucleus's calculated couplings with measured ones.", "Spin–orbit coupling is left out, which can move the gradients at and beside Np. In our tests it moved some heavy elements' by next to nothing, and Bi's in Bi₂Se₃ by over half.", "The gradients are those of the magnetic state, whose order, uneven filling of the orbitals or slight distortion can give a site a gradient or an asymmetry that the structure's symmetry forbids.", "The remaining notes are on the crystal's structure and ground state.", "A partly filled 5f shell has several states in r²SCAN, and a calculation can end in one that is up to 0.1 eV per atom above the lowest, with another gap and another ranking of the magnetic orders.", "The ground state's moments on neptunium are the spins alone, without the orbital moments that spin–orbit coupling brings. The real moments on neptunium, and their order, may be quite different, or they may vanish.", "r²SCAN puts the filled 5f levels of neptunium too high and the empty ones too low, so the real gap may be much wider than r²SCAN's.", "r²SCAN can choose the wrong magnetic order, or give one to a crystal that really has none."], "caution": "The crystal's structure or ground state is in some doubt; see the notes after the results.", "structure": {"cell": {"a": 5.943, "b": 3.513, "c": 5.984, "beta": 108.34}, "sites": [["Ca", "1a", 0, 0, 0], ["Ca", "1e", 0.5, 0.5, 0], ["Y", "1f", 0, 0.5, 0.5], ["Np", "1g", 0.5, 0, 0.5], ["N", "2m", 0.2661, 0, 0.7116], ["N", "2n", 0.2633, 0.5, 0.2736]], "relaxed_in": "r²SCAN", "starting_structure": "a calculated one from the Alexandria database"}, "values": {"sites": {"Np": {"isomer_shift_mm_per_s": -30, "quadrupole_coupling_mm_per_s": null}}}, "ground_state": {"method": "r²SCAN", "program": "dft", "energy_above_hull_meV_per_atom": 8, "magnetic_order": "ferromagnetic", "kind_of_order_is_decided_in_this_method": false}, "notes_on_the_results": {"notes": ["At Np the calculation gives a quadrupole coupling eQVzz of +59.02 mm/s, from Vzz = +30.2 at 46° to its shortest bond (to N) and η = 0.37, with Vzz in 10²¹ V/m².", "No quadrupole coupling is given as a value, since the f shell may be partly filled, and this calculation can't be relied on for which of its orbitals are filled.", "No hyperfine field is given, since at Np it usually comes mostly from the 5f electrons' orbital moment, which needs spin–orbit coupling.", "The remaining notes are on the crystal's structure and ground state.", "The magnetic order is undecided, since the lowest states are too close to rank with confidence.", "The gap depends on the order: in r²SCAN and on the same k-points, another state, with opposed spins and no net moment, has a gap that is 0.13 eV wider."]}, "run_times": {"this_property": ["r²SCAN single point with electric field gradients (8 atoms, 320 k-points, spin-polarised, 800 eV cutoff): 89 s on 16 vCPUs (Intel Xeon)."]}}